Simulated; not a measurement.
{"material": "amorphous Si₀.₇Ti₀.₃O₂ on InP", "family": "amorphous insulators on silicon, germanium and other cubic channels", "design": {"channel": "InP", "host": "Si", "guest": "Ti", "share": 0.3, "nitrogen": 0}, "what": "one cell of amorphous Si₀.₇Ti₀.₃O₂", "formula": "Ti11O74Si26", "method": "Quenched from the melt with the learned potential PET-MAD, which also gave the vibrations, and relaxed with its cell in r²SCAN (our DFT code). The gap with vibrations is from one snapshot, so its difference from the gap at rest is noisy. A gap is at Γ. It passes over one filled level for every 20 anions, and up to as many empty ones that are spread over fewer than ten atoms. The optical permittivity is from r²SCAN in VASP.", "check_against_measurements": {"summary": "This method failed its check, against internal photoemission from one group on 12 channels and photoemission from seven groups on silicon. Between channels, a change in the insulator's conduction edge over the channel's valence edge was 0.68 eV off (root mean square), where 0.5 was allowed and predicting no change gives 0.70. A change of insulator was 0.69 eV off for electrons, against 0.64, and 0.87 for holes, against 0.92. Without silica, both were about twice as far off as predicting no change. Against internal photoemission, the conduction edges of insulators other than silica lay 0.5 eV too low on silicon, on average, and 0.5 eV too high on germanium. Barriers for holes were 0.7 eV too high on average, and Al₂O₃'s and HfO₂'s on silicon 0.9 to 2.3 eV too high. Nine of the alloy channels weren't compared, SiGe among them. The channel's gap, which the barrier for electrons subtracts, is unchecked, as are the density, the permittivity and the bonds.", "properties": {}}, "caveats": ["By our own rule, a cell is partly crystallised if its cations' strongest Bragg peak is over half a perfect crystal's. Glassy ones have 0.15 to 0.4 of it, and some lie between.", "The hybrid's gaps of these glasses can miss those of real films by about 2 eV either way. Silica's is 9.9 eV against a measured 8.9 (Afanas'ev and Stesmans, 2000)."], "quench_ps": 13.8, "partly_crystallised": false, "density_g_cm3": 2.384, "optical_permittivity_zz": 2.661, "gap_ev": {"r2scan": 3.745, "hse06": 4.867, "dielectric_dependent_pbe0": 6.941, "dielectric_dependent_pbe0_with_vibrations": 6.844}, "cations": {"Si": {"anions_around": 4.0, "median_bond_angstrom": 1.624}, "Ti": {"anions_around": 4.727, "median_bond_angstrom": 1.849}}, "largest_force_left_ev_angstrom": 0.031, "structure_from_learned_potential": {"lattice_angstrom": [[11.943, 0.0, 0.0], [0.0, 11.943, 0.0], [0.0, 0.0, 11.943]], "sites_fractional": [["O", 0.5162, 0.7698, 0.1581], ["O", 0.7347, 0.2654, 0.3828], ["O", 0.7347, 0.7664, 0.1428], ["O", 0.2869, 0.4707, 0.2911], ["Si", 0.0582, 0.9118, 0.5066], ["Si", 0.6746, 0.1618, 0.4487], ["Si", 0.8579, 0.7331, 0.1874], ["Si", 0.5216, 0.6241, 0.9002], ["O", 0.6297, 0.5753, 0.1345], ["O", 0.9657, 0.8139, 0.5173], ["O", 0.2575, 0.8328, 0.83], ["Si", 0.4749, 0.9993, 0.7603], ["O", 0.1955, 0.1405, 0.5573], ["O", 0.1046, 0.8694, 0.9785], ["O", 0.9311, 0.2426, 0.4742], ["Ti", 0.912, 0.4616, 0.7491], ["Si", 0.2778, 0.5996, 0.6508], ["O", 0.8619, 0.2116, 0.0733], ["O", 0.285, 0.1242, 0.0899], ["Si", 0.6221, 0.7061, 0.1012], ["O", 0.6305, 0.1847, 0.1823], ["Si", 0.9507, 0.1441, 0.0004], ["O", 0.4733, 0.8642, 0.7594], ["Si", 0.4467, 0.4053, 0.5709], ["O", 0.3529, 0.0357, 0.7097], ["O", 0.3122, 0.8266, 0.0424], ["Si", 0.2132, 0.7936, 0.9541], ["O", 0.4825, 0.5255, 0.9842], ["O", 0.5783, 0.5856, 0.784], ["O", 0.9767, 0.5061, 0.623], ["O", 0.1308, 0.2563, 0.2141], ["O", 0.9438, 0.3075, 0.7748], ["O", 0.905, 0.1166, 0.8745], ["Si", 0.814, 0.4865, 0.2493], ["O", 0.1246, 0.4042, 0.4605], ["O", 0.6475, 0.5725, 0.5689], ["O", 0.1255, 0.1217, 0.7811], ["O", 0.5469, 0.2282, 0.7868], ["O", 0.4913, 0.4215, 0.1899], ["Si", 0.3281, 0.2277, 0.0106], ["Ti", 0.2622, 0.1719, 0.237], ["Ti", 0.2239, 0.2856, 0.5459], ["O", 0.4606, 0.2294, 0.9966], ["O", 0.5523, 0.4082, 0.6558], ["O", 0.4928, 0.0448, 0.8874], ["O", 0.9328, 0.1162, 0.6533], ["O", 0.2728, 0.2413, 0.8877], ["O", 0.6062, 0.7091, 0.9654], ["Ti", 0.1381, 0.2657, 0.8237], ["O", 0.5837, 0.0988, 0.3715], ["Ti", 0.1306, 0.3548, 0.0708], ["Si", 0.1314, 0.5569, 0.8727], ["O", 0.1092, 0.9074, 0.1965], ["O", 0.229, 0.0495, 0.3117], ["O", 0.8235, 0.6563, 0.4963], ["O", 0.9934, 0.0253, 0.467], ["O", 0.1834, 0.619, 0.5564], ["Ti", 0.4078, 0.3757, 0.3057], ["Si", 0.7455, 0.5473, 0.4789], ["O", 0.9804, 0.026, 0.0613], ["Ti", 0.16, 0.3902, 0.3044], ["Si", 0.5478, 0.1695, 0.9116], ["Si", 0.5604, 0.4688, 0.0821], ["O", 0.4245, 0.2103, 0.2597], ["O", 0.8716, 0.5966, 0.1907], ["O", 0.7242, 0.5341, 0.3452], ["Ti", 0.2048, 0.0457, 0.6767], ["O", 0.0961, 0.4554, 0.1721], ["O", 0.7679, 0.3912, 0.1712], ["O", 0.7515, 0.196, 0.7285], ["Si", 0.919, 0.7231, 0.4293], ["Si", 0.6238, 0.172, 0.6897], ["O", 0.126, 0.9277, 0.6224], ["O", 0.5823, 0.0413, 0.6875], ["Si", 0.6367, 0.5094, 0.6901], ["O", 0.314, 0.853, 0.2706], ["O", 0.7607, 0.4781, 0.7403], ["O", 0.6701, 0.1686, 0.9636], ["Si", 0.8813, 0.1827, 0.7601], ["Si", 0.3713, 0.7792, 0.7778], ["O", 0.3696, 0.2938, 0.5838], ["Si", 0.908, 0.1147, 0.5203], ["Si", 0.1979, 0.9177, 0.2966], ["Si", 0.0312, 0.9031, 0.0864], ["O", 0.6316, 0.3771, 0.0161], ["O", 0.2131, 0.5618, 0.7638], ["O", 0.997, 0.5528, 0.8394], ["O", 0.0588, 0.2323, 0.983], ["Si", 0.8444, 0.3348, 0.4237], ["O", 0.4069, 0.6863, 0.8685], ["O", 0.1451, 0.8727, 0.411], ["Ti", 0.716, 0.264, 0.0849], ["O", 0.8003, 0.4261, 0.5161], ["O", 0.6134, 0.2112, 0.5601], ["O", 0.1421, 0.4313, 0.929], ["O", 0.7789, 0.0823, 0.4897], ["Si", 0.5313, 0.1214, 0.2461], ["O", 0.9427, 0.8018, 0.1073], ["O", 0.0142, 0.6285, 0.4008], ["O", 0.1654, 0.3263, 0.6852], ["O", 0.1686, 0.6625, 0.9506], ["Ti", 0.4083, 0.8735, 0.1546], ["O", 0.4806, 0.0082, 0.1897], ["O", 0.3643, 0.5075, 0.6058], ["Ti", 0.0684, 0.5395, 0.5093], ["O", 0.4767, 0.411, 0.4374], ["O", 0.3422, 0.7174, 0.6619], ["O", 0.9058, 0.4135, 0.33], ["O", 0.2677, 0.2818, 0.3693], ["O", 0.2841, 0.3348, 0.0852], ["O", 0.8759, 0.7792, 0.3147]]}, "structure_after_r2scan": {"lattice_angstrom": [[12.075, -0.179, -0.099], [-0.179, 11.802, 0.033], [-0.099, 0.033, 11.933]], "sites_fractional": [["O", 0.5129, 0.7597, 0.1716], ["O", 0.7307, 0.2621, 0.3842], ["O", 0.7299, 0.7729, 0.1464], ["O", 0.307, 0.4733, 0.2842], ["Si", 0.0546, 0.9179, 0.5073], ["Si", 0.6729, 0.1555, 0.4508], ["Si", 0.8518, 0.7382, 0.1903], ["Si", 0.5199, 0.6236, 0.901], ["O", 0.6349, 0.5751, 0.1321], ["O", 0.9613, 0.8186, 0.5205], ["O", 0.2575, 0.8284, 0.835], ["Si", 0.4715, 0.9986, 0.7653], ["O", 0.1956, 0.1422, 0.553], ["O", 0.1048, 0.8643, 0.9812], ["O", 0.923, 0.2477, 0.4837], ["Ti", 0.9104, 0.4606, 0.7401], ["Si", 0.2739, 0.6003, 0.6442], ["O", 0.8656, 0.2115, 0.0734], ["O", 0.2915, 0.133, 0.0856], ["Si", 0.6174, 0.7078, 0.1064], ["O", 0.6327, 0.1746, 0.1807], ["Si", 0.952, 0.1442, 0.0008], ["O", 0.4692, 0.8624, 0.7696], ["Si", 0.4469, 0.4109, 0.5746], ["O", 0.3529, 0.0353, 0.7102], ["O", 0.3106, 0.8189, 0.0479], ["Si", 0.211, 0.7893, 0.9575], ["O", 0.4887, 0.5175, 0.9818], ["O", 0.5862, 0.5942, 0.7889], ["O", 0.9782, 0.4968, 0.6116], ["O", 0.1467, 0.2568, 0.2078], ["O", 0.9446, 0.3077, 0.771], ["O", 0.9028, 0.1153, 0.8759], ["Si", 0.8063, 0.4894, 0.2565], ["O", 0.1299, 0.4013, 0.4462], ["O", 0.646, 0.5797, 0.572], ["O", 0.1244, 0.1231, 0.7772], ["O", 0.5509, 0.2303, 0.785], ["O", 0.5038, 0.4129, 0.1883], ["Si", 0.3325, 0.2374, 0.0036], ["Ti", 0.2734, 0.1691, 0.2353], ["Ti", 0.2254, 0.2891, 0.5428], ["O", 0.4636, 0.2408, 0.9907], ["O", 0.5502, 0.4138, 0.6624], ["O", 0.4875, 0.0489, 0.8911], ["O", 0.928, 0.1106, 0.6567], ["O", 0.2747, 0.2455, 0.8804], ["O", 0.5925, 0.718, 0.9722], ["Ti", 0.1401, 0.27, 0.8185], ["O", 0.5832, 0.0887, 0.3724], ["Ti", 0.1367, 0.3552, 0.0668], ["Si", 0.129, 0.555, 0.8646], ["O", 0.1102, 0.9047, 0.1963], ["O", 0.2369, 0.0459, 0.3108], ["O", 0.8252, 0.6534, 0.4976], ["O", 0.9915, 0.0323, 0.4678], ["O", 0.1829, 0.6115, 0.5449], ["Ti", 0.421, 0.3756, 0.3079], ["Si", 0.7389, 0.5481, 0.4822], ["O", 0.9845, 0.0255, 0.0606], ["Ti", 0.1794, 0.3922, 0.2965], ["Si", 0.548, 0.1744, 0.9115], ["Si", 0.5688, 0.4637, 0.0796], ["O", 0.4326, 0.2069, 0.261], ["O", 0.8636, 0.6006, 0.1959], ["O", 0.715, 0.5348, 0.3483], ["Ti", 0.2061, 0.0499, 0.6767], ["O", 0.1049, 0.4556, 0.1697], ["O", 0.7657, 0.3872, 0.1806], ["O", 0.7518, 0.1962, 0.7286], ["Si", 0.9168, 0.7263, 0.4307], ["Si", 0.6244, 0.1701, 0.6911], ["O", 0.1239, 0.9312, 0.6237], ["O", 0.5801, 0.0379, 0.6942], ["Si", 0.6378, 0.5166, 0.6943], ["O", 0.3076, 0.8426, 0.2776], ["O", 0.7616, 0.4833, 0.7403], ["O", 0.6695, 0.1684, 0.9643], ["Si", 0.8799, 0.1809, 0.7604], ["Si", 0.3666, 0.7745, 0.7807], ["O", 0.3692, 0.2965, 0.5852], ["Si", 0.9039, 0.115, 0.5233], ["Si", 0.1971, 0.9136, 0.2987], ["Si", 0.0315, 0.9012, 0.086], ["O", 0.6431, 0.377, 0.0138], ["O", 0.2073, 0.5638, 0.7561], ["O", 0.9961, 0.553, 0.8299], ["O", 0.0613, 0.2317, 0.9814], ["Si", 0.8358, 0.3371, 0.4317], ["O", 0.4024, 0.6729, 0.863], ["O", 0.1381, 0.877, 0.4127], ["Ti", 0.7203, 0.2604, 0.0868], ["O", 0.7858, 0.4242, 0.523], ["O", 0.6127, 0.206, 0.5602], ["O", 0.1391, 0.4271, 0.9177], ["O", 0.7762, 0.0775, 0.4916], ["Si", 0.533, 0.1146, 0.2465], ["O", 0.9375, 0.803, 0.1076], ["O", 0.0121, 0.6372, 0.3987], ["O", 0.1659, 0.3298, 0.6786], ["O", 0.1666, 0.6561, 0.9502], ["Ti", 0.4046, 0.8608, 0.1645], ["O", 0.4739, 0.0012, 0.1914], ["O", 0.364, 0.5117, 0.6057], ["Ti", 0.0643, 0.5339, 0.4957], ["O", 0.4829, 0.4164, 0.4428], ["O", 0.3342, 0.7229, 0.6596], ["O", 0.8973, 0.4235, 0.3433], ["O", 0.2815, 0.2828, 0.3646], ["O", 0.2887, 0.3475, 0.0718], ["O", 0.8719, 0.7855, 0.3173]]}, "run_times": ["r²SCAN and HSE06 on the channel's crystal in our DFT code (8 atoms): 28 s on 16 vCPUs (AMD EPYC).", "melt, quench and vibrations of the glass with PET-MAD, 6 runs (111 atoms): 951 to 2,157 s each on 4 vCPUs (AMD EPYC, Intel Xeon).", "r²SCAN relaxation of the glass in our DFT code, 6 runs (111 atoms): 108 to 285 s each on 16 vCPUs (AMD EPYC).", "levels of the glass in our DFT code, once with HSE06 and twice with dielectric-dependent PBE0, 6 runs (111 atoms): 272 to 908 s each on 16 vCPUs (AMD EPYC, Intel Xeon).", "melt and quench of the insulator on the channel with PET-MAD, 10 runs (250 atoms): 1,313 to 2,666 s each on 16 vCPUs (AMD EPYC).", "r²SCAN relaxation of the stack in our DFT code, 10 runs (250 atoms): 185 to 471 s each on 16 vCPUs (AMD EPYC, Intel Xeon)."]}